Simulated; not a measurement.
{"formula": "Li2DyErS4", "space_group": "P2/m", "property": "orbital make-up of the electronic states", "method": {"name": "r²SCAN, with Löwdin's projections of the states", "program": "our DFT code", "known_error": "In our tests on 61 crystals, our DFT code and VASP agreed within 0.05 eV on a centre and 1 point on a share nine times in ten, but another choice of orbitals often changes a share by 10 to 60% of itself, and typically moves a centre by 0.1 eV, or by 0.3 for an early metal's d and 0.7 for a metal's p."}, "notes": ["Our DFT code projects the states on free atoms' orbitals, made orthogonal by Löwdin's method, and our own script averages over energy, so counts and shares are approximate.", "A shell's centre is the mean energy of the middle 80% of its filled states, over all its element's atoms, and its marks are the means around their 10% and 90% points. Its count includes its share of the bonds, so a formally empty shell has one too.", "Energies are from the valence-band top, and states are counted down to −17 eV. A shell may have gaps between its marks, so its centre is a mean and needn't be a level. Weight in a distant band can pull a mark far out, and the centre too.", "The shares of the highest filled and the lowest empty state are means over any states that are degenerate with them. Those within 0.3 eV can differ, since a flatter band nearby can outweigh that state.", "The rest of the states lies in shells that aren't named, such as most elements' outer s, or in no orbital, as between the atoms. Most metals' empty p shells aren't projected on, so their neighbours' counts and shares take in part of that weight.", "The d shells of Dy and Er are wide enough to take in part of the neighbours' states, so their weight in the filled states can be too high.", "The remaining notes are on the crystal's structure and ground state.", "Dy and Er are calculated as trivalent, with their 4f electrons held in the core, so those moments and levels are left out. Their PAW files are pslibrary's, regenerated with an added f projector that was set by agreement with VASP.", "The gap in r²SCAN is usually too narrow, but the 4f levels that are left out, above all Pr's and Tb's, can really lie inside a wide gap, and make the real one narrower still."], "values": {"filled_shells": {"Dy 5d": {"electrons_per_atom": 1.9, "centre_eV": null, "lower_mark_eV": null, "upper_mark_eV": -1.2}, "Er 5d": {"electrons_per_atom": 1.8, "centre_eV": null, "lower_mark_eV": null, "upper_mark_eV": -1.2}, "S 3p": {"electrons_per_atom": 4.9, "centre_eV": -1.81, "lower_mark_eV": -3.1, "upper_mark_eV": -0.7}}, "shares_within_0.3_eV_of_the_valence_band_top_percent": {"S 3p": 97, "Dy 5d": 1, "Er 5d": 1, "the rest": 2}, "shares_within_0.3_eV_of_the_conduction_band_bottom_percent": {"Dy 5d": 42, "Er 5d": 38, "S 3p": 10, "the rest": 10}, "shares_of_the_highest_filled_state_percent": {"S 3p": 98, "the rest": 2}, "shares_of_the_lowest_empty_state_percent": {"Er 5d": 44, "Dy 5d": 38, "S 3p": 9, "the rest": 10}}, "structure": {"cell": {"a": 6.558, "b": 3.884, "c": 6.727, "beta": 109.99}, "sites": [["Li", "1a", 0, 0, 0], ["Li", "1f", 0, 0.5, 0.5], ["Dy", "1e", 0.5, 0.5, 0], ["Er", "1g", 0.5, 0, 0.5], ["S", "2m", 0.2509, 0, 0.7482], ["S", "2n", 0.2519, 0.5, 0.2527]], "relaxed_in": "r²SCAN", "starting_structure": "a calculated one from the Alexandria database"}, "ground_state": {"method": "r²SCAN", "program": "our DFT code", "energy_above_hull_meV_per_atom": 0, "magnetic_order_without_4f_moments": "none"}, "notes_on_the_results": {"notes": ["Part of Dy 5d lies far down, among the s bands, which pull its lower mark down to −11.5 eV, and can pull its centre too, which comes out at −3.28 eV, so neither is given as a value.", "Part of Er 5d lies far down, among the s bands, which pull its lower mark down to −11.5 eV, and can pull its centre too, which comes out at −3.34 eV, so neither is given as a value."]}, "run_times": {"this_property": ["Our DFT code, r²SCAN single point with density of states (8 atoms, 112 k-points, 1,134-point k-mesh for the density of states): 12 s on 16 vCPUs (Intel Xeon)."]}}